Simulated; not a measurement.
{"formula": "SmBO3", "space_group": "P-1", "property": "point defect", "of": {"defect": "Mg on Sm's site", "site": ["Sm", "2i", 0.0589, 0.3455, 0.271]}, "method": {"name": "HSE06 supercell at one k-point, with the atoms held where r²SCAN left them after a search in PBEsol, and corrected for its size", "program": "VASP 6.6.1, with our DFT code for the band gap and the permittivities, and pydefect 0.10.1 for the correction", "known_error": "Only two deep acceptors' levels were checked, which were 0.06 and 0.13 eV deeper than measured; it binds localised holes less deeply than our study in r²SCAN, by up to 2 eV in the widest gaps."}, "notes": ["Charges from +1 to −1 were calculated, in a supercell of 100 atoms whose images lie 10.3 Å apart. There, at one mean-value k-point, away from Γ, VASP relaxed nine defect structures with PBEsol, and then, with r²SCAN, the best at each charge that the defect held. A relaxation stops, often at its first step in the second functional, once it is predicted to gain under 4 meV more in the first or 8 meV in the second, and that gain is counted. One that runs out of steps may have up to 50 meV left. The size correction (after Kumagai and Oba) uses a static permittivity of 9.7 to 14.3 by axis. Of two sites it is on the one that is lowest at a charge of −1, by 0.05 eV in PBEsol. Its other charges were started only there, and on another site its levels may differ.", "Only the nearest neighbours are listed, so longer bonds may be left out.", "The remaining notes are on the crystal's structure and ground state.", "A measured crystal that otherwise matches it is reported with a distortion to a lower symmetry, which the calculated one lacks.", "A real form can lie above another if it is made at high pressure or temperature. DFT can also misrank two forms, as r²SCAN puts rutile above anatase, and hcp Co above bcc.", "Sm is calculated as trivalent, with its 4f electrons held in the core, so their moment and levels are left out. Its PAW file is pslibrary's, regenerated with an added f projector that was set by agreement with VASP.", "Sm's empty 4f level may really lie below the conduction band, and narrow the gap.", "The gap in r²SCAN is usually too narrow, unless a real 4f level lies inside it."], "caution": "Some of these results are doubtful; see the notes after them.", "structure": {"cell": {"a": 6.234, "b": 6.487, "c": 6.492, "alpha": 93.09, "beta": 107.91, "gamma": 107.44}, "sites": [["Sm", "2i", 0.0589, 0.3455, 0.271], ["Sm", "2i", 0.4377, 0.2178, 0.8133], ["B", "2i", 0.0228, 0.7861, 0.2405], ["B", "2i", 0.4905, 0.2712, 0.2763], ["O", "2i", 0.0304, 0.0261, 0.7706], ["O", "2i", 0.0891, 0.3636, 0.6464], ["O", "2i", 0.1499, 0.717, 0.1281], ["O", "2i", 0.3752, 0.3845, 0.1279], ["O", "2i", 0.3781, 0.8343, 0.7971], ["O", "2i", 0.4541, 0.2661, 0.4708]], "relaxed_in": "r²SCAN", "starting_structure": "a measured one from the Crystallography Open Database"}, "values": {"host_band_gap_eV": 6.97, "stable_charges": [0, -1], "further_charges_may_be_stable": true, "transition_levels": [{"charges": "0/-1", "above_valence_band_eV": 1.0, "below_conduction_band_eV": 5.97}]}, "ground_state": {"method": "r²SCAN", "program": "our DFT code", "energy_above_hull_meV_per_atom": 10, "magnetic_order_without_4f_moments": "none"}, "notes_on_the_results": {"notes": ["VASP then ran HSE06 on two of the defect's structures and on the perfect cell, with the atoms held. Those are the states that were stable in r²SCAN or might become so, and the hybrid hasn't tested any other charge. The valence-band top is the perfect cell's highest level, moved by r²SCAN's step from its k-point to the true top, and the gap of 7.0 eV is HSE06's by our DFT code. The 4f electrons of Sm are held in the core, so any band edge, level or trapping that they would bring is left out.", "As the Fermi level rises through the gap, the defect's charge goes from 0 to −1. (0/−1) lies 1.00 eV above the valence-band top and 5.97 eV below the conduction-band bottom. No positive state was found to be stable in the gap (but no starting structure put a second hole into the first one's distortion).", "Counting from the valence-band top, the study from r²SCAN's energies, in the same gap, has (0/−1) at 1.61 eV. That study's energy at a charge of 0 isn't plain r²SCAN's, whose self-interaction tends to spread a carrier. The trapped hole's energy is taken from its orbital, as calculated in the same structure without that carrier.", "At a charge of −1, it has 5 O at 2.02 to 2.23 Å, where Sm had 8 O at 2.29 to 2.62 Å (of which 3 O are now 2.59 to 3.38 Å away), and lies 0.4 Å off the site. At a charge of 0, with one unpaired electron and 87% of the atoms' spin on two O, it has 6 O at 2.04 to 2.31 Å, where Sm had 8 O at 2.29 to 2.62 Å (of which 2 O are now 3.10 to 3.36 Å away), and lies 0.4 Å off the site.", "With self-interaction taken out, the study in r²SCAN traps a hole 1.61 eV from the valence-band top, at a charge of 0. Methods can differ by half an eV or more on such a carrier, even on one structure.", "HSE06 often makes so wide a gap too narrow, by a few tenths of an eV or, in the widest, by over 2 eV, so levels may lie further from one edge or both than is given, and one just inside the true gap may be missed.", "The remaining notes are on the crystal's structure and ground state.", "The crystal's relaxation began in space group P1 with 20 atoms in the primitive cell, and ended within 0.03 Å of the higher symmetry of space group P-1.", "The crystal lies 10 meV per atom above another structure of this formula, one built by analogy with a form of GdBO₃, in space group C2/c."]}, "run_times": {"this_property": ["Our DFT code, r²SCAN single point (20 atoms, 48 k-points): 20 s on 4 vCPUs (Intel Xeon).", "Our DFT code, HSE06 single point with band energies (20 atoms, 3×3×3 k-mesh, bands at 4 k-points): 2.5 min on 16 vCPUs (Intel Xeon).", "Our DFT code, r²SCAN single point with band energies (20 atoms, 100 k-points, bands at 4 k-points): 6 s on 16 vCPUs (AMD EPYC).", "Our DFT code, r²SCAN DFPT Γ-point phonons, permittivity and Born charges with their ground state (20 atoms, 48 k-points): 15 min on 16 vCPUs (AMD EPYC).", "pydefect, finite-size charge corrections, 22 runs: 2 to 5 s each on 4 vCPUs, summing to 66 s.", "Its runs, timed or not, include those on the perfect crystal, and the semilocal search for the defect's structures."]}}